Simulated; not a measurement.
{"formula": "Mg2(SeO3)F2", "space_group": "Pnma", "property": "point defect", "of": {"defect": "Ho on Mg's site"}, "method": {"name": "HSE06 supercell at one k-point, with the atoms held where r²SCAN left them after a search in PBEsol, and corrected for its size, with the 4f electrons of Ho held in the core, as many as Ho³⁺ has", "program": "VASP 6.6.1, with our DFT code for the band gap and the permittivities, and pydefect 0.10.1 for the correction", "known_error": "This sort of defect wasn't checked systematically, but donors' levels deeper than 0.1 eV were 0.3 eV from measured ones on average, and anion vacancies' 0.5 eV; any level at which the 4f shell of Ho gains or loses an electron is missing, and so is any charge that needs one."}, "notes": ["Charges from +1 to −1 were calculated, in a supercell of 128 atoms whose images lie 12.4 Å apart. There, at one mean-value k-point, away from Γ, VASP relaxed eleven defect structures with PBEsol, and then, with r²SCAN, the best at each charge that the defect held. A relaxation stops, often at its first step in the second functional, once it is predicted to gain under 4 meV more in the first or 8 meV in the second, and that gain is counted. One that runs out of steps may have up to 50 meV left. The size correction (after Kumagai and Oba) uses a static permittivity of 5.6 to 7.3 by axis.", "The 4f electrons of Ho are held in the core, so any band edge, level or trapping that they would bring is left out.", "This Ho has its usual valence at a charge of +1, so at −1 the last electrons may be trapped on the host's atoms beside it. Only the nearest neighbours are listed, so longer bonds may be left out.", "The remaining notes are on the crystal's structure and ground state.", "The gap in r²SCAN is typically 20 to 30% too narrow, by our tests."], "caution": "Some of these results are doubtful; see the notes after them.", "values": {"host_band_gap_eV": 6.81, "stable_charges": [1, -1], "transition_levels": [{"charges": "+1/-1", "above_valence_band_eV": 4.53, "below_conduction_band_eV": 2.28}]}, "structure": {"cell": {"a": 7.156, "b": 10.107, "c": 5.193}, "sites": [["Mg", "8d", 0.0938, 0.0629, 0.2469], ["Se", "4c", 0.3193, 0.25, 0.8477], ["O", "4c", 0.163, 0.25, 0.1027], ["O", "8d", 0.0407, 0.621, 0.4273], ["F", "8d", 0.159, 0.5417, 0.9251]], "relaxed_in": "r²SCAN", "starting_structure": "a guess, made by putting other elements into another crystal's structure, and relaxing or resizing it with learned potentials"}, "ground_state": {"method": "r²SCAN", "program": "our DFT code", "energy_above_hull_meV_per_atom": 0, "magnetic_order": "none"}, "notes_on_the_results": {"notes": ["VASP then ran HSE06 on three of the defect's structures and on the perfect cell, with the atoms held. Those are the states that were stable in r²SCAN or might become so, and the hybrid hasn't tested any other charge. The valence-band top is the perfect cell's highest level, moved by r²SCAN's step from its k-point to the true top, and the gap of 6.8 eV is HSE06's by our DFT code.", "As the Fermi level rises through the gap, the defect's charge goes from +1 to −1. (+1/−1) lies 4.53 eV above the valence-band top and 2.28 eV below the conduction-band bottom. It takes more than one electron at once (negative U), and there the charge 0 lies 0.17 eV higher.", "Counting from the valence-band top, the study from r²SCAN's energies, in the same gap, has (+1/−1) at 4.43 eV.", "At a charge of +1, it has 3 F at 2.15 to 2.21 Å and 4 O at 2.22 to 2.56 Å, where Mg had 3 F at 2.02 Å and 3 O at 2.03 to 2.12 Å. At a charge of −1, it has 3 O at 1.99 to 2.36 Å and 3 F at 2.26 Å, where Mg had 3 F at 2.02 Å and 3 O at 2.03 to 2.12 Å (of which 1 O is now 2.52 Å away), and lies 0.4 Å off the site, and one O atom has moved 0.9 Å off its site.", "HSE06 often makes so wide a gap too narrow, by a few tenths of an eV or, in the widest, by over 2 eV, so levels may lie further from one edge or both than is given, and one just inside the true gap may be missed."]}, "run_times": {"this_property": ["Our DFT code, r²SCAN single point (32 atoms, 36 k-points): 8 s on 4 vCPUs (AMD EPYC).", "Our DFT code, HSE06 single point with band energies (32 atoms, 18 k-points, bands at 4 k-points): 2.4 min on 16 vCPUs (Intel Xeon).", "Our DFT code, r²SCAN single point with band energies (32 atoms, 64 k-points, bands at 4 k-points): 14 s on 16 vCPUs (Intel Xeon).", "Our DFT code, r²SCAN DFPT Γ-point phonons, permittivity and Born charges with their ground state (32 atoms, 36 k-points, further k-points of its own for the field's response): 78 s on 16 vCPUs (AMD EPYC).", "pydefect, finite-size charge corrections, 12 runs: 2 to 4 s each on 4 vCPUs (AMD EPYC), summing to 32 s.", "Its runs, timed or not, include those on the perfect crystal, and the semilocal search for the defect's structures."]}}